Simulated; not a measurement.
{"formula": "Li4I3Br", "space_group": "Pmn2_1", "property": "electric field gradients and quadrupole couplings", "method": {"name": "r²SCAN+rVV10", "program": "dft", "known_error": "In our tests on 74 crystals, 83 quadrupole couplings of various elements lay typically 10% from the measured ones, and within 25% four times in five, though small ones can be far off."}, "notes": ["The gradients are for atoms at rest. Vzz is the tensor's principal value of largest size. A coupling is the size of eQVzz/h, for the isotope's tabulated quadrupole moment Q (Stone, IAEA, INDC(NDS)-0833, 2021). A site's number counts its element's sites in the structure's order.", "Spin–orbit coupling is left out, which can move the gradients at and beside I. In our tests it moved some heavy elements' by next to nothing, and Bi's in Bi₂Se₃ by over half.", "The remaining notes are on the crystal's structure and ground state.", "The gap of a halide in r²SCAN+rVV10 is typically 25 to 35% too narrow, by our tests.", "With spin–orbit coupling a gap in r²SCAN+rVV10 is usually too narrow, so it needn't be nearer the real one than the gap without."], "caution": "Some of these results are doubtful; see the notes after them.", "structure": {"cell": {"a": 8.819, "b": 7.637, "c": 7.138}, "sites": [["Li", "2a", 0, 0.1438, 0], ["Li", "2a", 0, 0.8281, 0.4668], ["Li", "4b", 0.2365, 0.6753, 0.0006], ["I", "2a", 0, 0.1602, 0.6139], ["I", "4b", 0.2491, 0.3315, 0.1146], ["Br", "2a", 0, 0.8305, 0.1135]], "relaxed_in": "r²SCAN+rVV10", "starting_structure": "a calculated one from the Alexandria database"}, "values": {"sites": {"Li1": {"Vzz_1e21_V_per_m2": -0.024, "asymmetry": 0.04, "isotope": "7Li", "quadrupole_coupling_size_MHz": 0.024, "highest_NQR_line_MHz": 0.012}, "Li2": {"Vzz_1e21_V_per_m2": -0.024, "asymmetry": 0.16, "isotope": "7Li", "quadrupole_coupling_size_MHz": 0.023, "highest_NQR_line_MHz": 0.011}, "Li3": {"Vzz_1e21_V_per_m2": -0.023, "asymmetry": 0.28, "isotope": "7Li", "quadrupole_coupling_size_MHz": 0.022, "highest_NQR_line_MHz": 0.011}, "I1": {"Vzz_1e21_V_per_m2": -2.24, "asymmetry": 0.8, "isotope": "127I", "quadrupole_coupling_size_MHz": 37.3, "highest_NQR_line_MHz": 10.2}, "I2": {"Vzz_1e21_V_per_m2": -1.47, "asymmetry": 0.7, "isotope": "127I", "quadrupole_coupling_size_MHz": 24.5, "highest_NQR_line_MHz": 6.81}, "Br": {"Vzz_1e21_V_per_m2": -0.47, "asymmetry": 0.93, "Vzz_axis": "at 19° to its shortest bond (to Li)", "isotope": "79Br", "quadrupole_coupling_size_MHz": 3.53, "highest_NQR_line_MHz": 2.01}}}, "ground_state": {"method": "r²SCAN+rVV10", "program": "dft", "energy_above_hull_meV_per_atom": 7, "magnetic_order": "none"}, "notes_on_the_results": {"notes": ["By Löwdin's projections, Br's p orbital along the axis of Vzz holds 1.92 electrons, and the two across it 1.92 each on average. These counts move charge from anions to cations, so they compare only between sites with like neighbours, and to about 0.03 electron. In our tests an imbalance of under 0.2 electron followed the gradient poorly.", "Where the asymmetry is near 1, Vzz's sign and axis say little."]}, "run_times": {"this_property": ["r²SCAN+rVV10 single point with electric field gradients (16 atoms, 96 k-points): 10 s on 16 vCPUs (AMD EPYC).", "r²SCAN+rVV10 single point (16 atoms, 96 k-points): 19 s on 16 vCPUs (Intel Xeon).", "Together these used 7.7 vCPU-minutes."]}}